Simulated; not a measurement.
{"formula": "Sr2MgMoO6", "space_group": "Fm-3m", "property": "electric field gradients and quadrupole couplings", "method": {"name": "r²SCAN", "program": "dft", "known_error": "In our tests on 74 crystals, 83 quadrupole couplings of various elements lay typically 10% from the measured ones, and within 25% four times in five, though small ones can be far off."}, "notes": ["The gradients are for atoms at rest. Vzz is the tensor's principal value of largest size. A coupling is the size of eQVzz/h, for the isotope's tabulated quadrupole moment Q (Stone, IAEA, INDC(NDS)-0833, 2021).", "The remaining notes are on the crystal's structure and ground state.", "A measured crystal that otherwise matches it is reported with a distortion to a lower symmetry, which the calculated one lacks.", "The gap in r²SCAN is typically 20 to 30% too narrow, by our tests."], "values": {"sites": {"Sr": {"Vzz_1e21_V_per_m2": 0.0}, "Mg": {"Vzz_1e21_V_per_m2": 0.0}, "Mo": {"Vzz_1e21_V_per_m2": 0.0}, "O": {"Vzz_1e21_V_per_m2": 0.168, "asymmetry": 0.0, "Vzz_axis": "along ⟨100⟩ (along its bonds to Mg and Mo)", "isotope": "17O", "quadrupole_coupling_size_MHz": 0.104, "highest_NQR_line_MHz": 0.031}}}, "structure": {"cell": {"a": 7.897}, "sites": [["Sr", "8c", 0.25, 0.25, 0.25], ["Mg", "4a", 0, 0, 0], ["Mo", "4b", 0.5, 0.5, 0.5], ["O", "24e", 0.2582, 0, 0]], "relaxed_in": "r²SCAN", "starting_structure": "a calculated one from the Materials Project"}, "ground_state": {"method": "r²SCAN", "program": "dft", "energy_above_hull_meV_per_atom": 5, "magnetic_order": "none"}, "notes_on_the_results": {"notes": ["Among the atoms of O, Vzz lies along 3 different directions.", "By Löwdin's projections, O's p orbital along the axis of Vzz holds 1.67 electrons, and the two across it 1.67 each on average. These counts move charge from anions to cations, so they compare only between sites with like neighbours, and to about 0.03 electron. In our tests an imbalance of under 0.2 electron followed the gradient poorly.", "The remaining notes are on the crystal's structure and ground state.", "The crystal lies 5 meV per atom above another structure of this formula, in space group I4/m."]}, "run_times": {"this_property": ["r²SCAN single point with electric field gradients (10 atoms, 7×7×7 k-mesh): 4 s on 4 vCPUs (AMD EPYC).", "r²SCAN single point (10 atoms, 7×7×7 k-mesh): 4 s on 4 vCPUs (AMD EPYC).", "Together these used 32 vCPU-seconds."]}}